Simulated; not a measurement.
{"material": "amorphous Ge₄₃Se₅₇", "family": "infrared chalcogenide glasses", "design": {"base": "Se", "second": "Ge", "second_percent": 43, "third": null, "third_percent": 0, "fourth": null, "fourth_percent": 0}, "nominal_atomic_percent": {"Ge": 43.0, "Se": 57.0}, "method": "One cell of this glass, which learned potentials quenched from the melt and DFT then relaxed. One cell's values scatter about the glass's. The melts were cooled under a load, which was chosen to bring six trial glasses near their measured densities. So fast a quench leaves more disorder than a real glass has, and the composition may really crystallise or unmix. VASP then calculated the cells in r²SCAN+rVV10 at one k-point, without spin. A cell counts as relaxed if no force is over 0.15 eV/Å. A learned potential proposes how the ions follow a strain or a field, and directions in which it slides are pinned. That can leave one cell's modulus a fifth too high. The moduli are Voigt's averages, an upper bound. Neighbours are counted within 0.4 Å of the sum of their covalent radii but not across four-membered rings, and their means are over the atoms. The mean bond length averages each kind of bond's median. The formation energy is from the elements' crystals and molecules, whose runs had their own cutoff and k-meshes, with no correction. The electrons' responses are plain r²SCAN's. The spectrum is of independent electrons on a finer mesh, with the empty bands raised by HSE06's shift. Tauc's line is fitted where α is 100,000 to 400,000 per cm. The index is at 1550 nm, from that spectrum alone. The index leaves out the defects' absorption, below the Tauc gap or under 0.25 eV in r²SCAN. A nearly gapless cell's index can be a fifth from the others'.", "check_against_measurements": {"summary": "Against measurements on chalcogenide films and glasses, this method's mean error, and its root-mean-square error in a change, were: density 3% low and 4% (32 cases, and 1 with no value); Young's modulus 14% low and 20% (32 cases); index 7% high and 11% (18 cases); dielectric constant κ 4% high and 24% (8 cases, and 2 with no value); Tauc gap 22% low and 29% (27 cases). Over amorphous materials of all sorts, they were 1% high and 2% for 50 bond lengths, and 1% high and 13% for 53 coordination numbers. Between like materials the Tauc gap did no better than predicting no change. There were too few cases to judge dielectric constant κ. No formation energy or thermal conductivity was compared.", "properties": {"density": {"bar": "met", "least_change_taken_as_resolved": "10%"}, "Young's modulus": {"bar": "missed, with an error in a change of 20%, against a bar of 13% and 44% for predicting no change", "least_change_taken_as_resolved": "22%"}, "refractive index": {"bar": "missed, with an error in a change of 11%, against a bar of 3.5% and 22% for predicting no change", "least_change_taken_as_resolved": "13%"}, "mean bond length": {"bar": "missed, with an error in a change of 2.7% among films, against a bar of 2% and 22% for predicting no change", "least_change_taken_as_resolved": "4%"}, "mean coordination number": {"bar": "missed, with an error in a change of 13% (15% among films), against a bar of 10% and 69% for predicting no change", "least_change_taken_as_resolved": "17%"}}, "failed": {"Tauc gap, between like materials": "an error in a change of 29%, against a bar of 9% and 24% for predicting no change"}}, "atoms_in_the_cell": {"Ge": 43, "Se": 57}, "density_g_per_cm3": 4.615, "youngs_modulus_gpa": 23.902, "mean_coordination": 2.88, "mean_bond_length_angstrom": 2.427, "formation_energy_ev_per_atom": -0.165, "static_dielectric_constant": 14.511, "refractive_index": 2.98, "tauc_gap_ev": 1.303, "bulk_modulus_gpa": 17.389, "shear_modulus_gpa": 9.403, "electronic_dielectric_constant": 8.38, "hse06_gap_between_levels_at_gamma_ev": 1.376, "failures": [], "structure_from_the_learned_potential": {"cubic_cell_side_angstrom": 13.862, "positions_angstrom": {"Ge": [[11.413, 0.949, 9.562], [4.894, 2.58, 12.718], [6.024, 6.478, 2.338], [11.843, 11.83, 7.145], [4.66, 11.722, 5.754], [0.693, 4.896, 7.707], [3.473, 7.661, 1.033], [11.812, 8.895, 2.404], [10.014, 13.307, 12.939], [6.001, 6.293, 12.707], [4.409, 2.443, 1.418], [7.636, 12.824, 3.9], [2.192, 1.9, 10.004], [10.553, 1.676, 2.972], [12.781, 7.113, 9.661], [6.584, 8.27, 7.78], [11.38, 4.438, 12.76], [12.08, 5.148, 2.339], [10.216, 8.893, 8.144], [12.919, 6.305, 13.105], [12.261, 2.22, 13.394], [6.031, 9.003, 12.527], [7.856, 3.138, 11.24], [0.893, 12.466, 9.282], [8.362, 11.779, 6.761], [6.468, 5.123, 5.624], [2.933, 10.487, 10.568], [1.47, 12.581, 5.374], [11.783, 13.754, 5.613], [7.179, 13.747, 11.697], [6.085, 0.807, 6.335], [9.272, 7.512, 13.749], [4.072, 8.202, 5.042], [2.214, 13.838, 2.569], [1.719, 9.734, 3.4], [3.361, 8.221, 9.341], [8.208, 2.019, 5.771], [9.743, 4.743, 10.982], [3.112, 13.296, 12.673], [11.122, 5.374, 9.014], [8.97, 10.793, 1.0], [0.718, 1.78, 0.247], [3.766, 3.782, 6.287]], "Se": [[0.093, 11.399, 3.672], [4.284, 13.827, 0.986], [1.535, 4.135, 5.585], [5.694, 4.322, 11.059], [6.926, 10.608, 5.025], [11.109, 11.633, 0.421], [11.747, 9.224, 9.911], [0.053, 0.802, 8.92], [5.234, 3.517, 4.374], [0.62, 13.343, 0.733], [0.091, 0.77, 5.367], [8.395, 9.9, 12.659], [0.541, 6.851, 11.37], [3.727, 6.075, 2.812], [3.95, 10.496, 3.57], [2.353, 4.341, 9.277], [12.187, 0.291, 11.931], [10.214, 1.53, 0.615], [0.241, 5.409, 1.084], [1.583, 8.011, 4.944], [10.333, 1.451, 6.709], [6.788, 4.916, 0.788], [0.257, 7.242, 7.711], [10.164, 4.926, 0.897], [5.705, 7.922, 10.081], [7.489, 6.697, 4.2], [4.714, 5.836, 7.056], [3.219, 12.413, 9.077], [12.452, 3.77, 7.84], [4.401, 9.474, 7.367], [11.729, 8.298, 13.684], [10.889, 12.384, 9.238], [12.415, 3.048, 3.487], [10.978, 9.881, 6.114], [8.073, 4.062, 7.002], [1.593, 9.076, 1.086], [6.397, 12.916, 7.878], [8.179, 10.085, 8.696], [7.31, 1.947, 13.295], [0.28, 11.166, 7.349], [1.62, 2.932, 12.245], [8.136, 1.311, 9.836], [0.638, 11.117, 11.196], [4.739, 0.756, 11.152], [9.3, 9.115, 2.592], [4.397, 1.927, 7.618], [8.942, 6.891, 11.287], [4.199, 11.024, 12.541], [7.293, 12.354, 1.471], [3.488, 6.451, 12.891], [5.275, 13.858, 4.249], [9.819, 6.668, 7.451], [10.983, 13.267, 3.454], [1.97, 2.577, 2.149], [11.715, 6.835, 3.868], [5.692, 8.665, 1.387], [8.361, 2.472, 3.442]]}}, "structure_relaxed_by_dft": {"cubic_cell_side_angstrom": 13.999, "positions_angstrom": {"Ge": [[11.512, 0.949, 9.695], [5.036, 2.707, 12.847], [6.066, 6.484, 2.388], [11.953, 11.938, 7.225], [4.701, 11.846, 5.832], [0.708, 4.895, 7.82], [3.533, 7.762, 1.089], [11.944, 8.9, 2.39], [10.112, 13.425, 13.115], [6.069, 6.427, 12.871], [4.492, 2.368, 1.403], [7.692, 12.928, 3.99], [2.156, 1.849, 10.144], [10.698, 1.676, 3.01], [12.922, 7.194, 9.776], [6.623, 8.28, 7.908], [11.502, 4.445, 12.909], [12.142, 5.169, 2.361], [10.329, 8.963, 8.223], [13.0, 6.335, 13.244], [12.4, 2.221, 13.56], [6.05, 9.151, 12.748], [7.97, 3.22, 11.271], [0.894, 12.617, 9.322], [8.443, 11.851, 6.794], [6.551, 5.108, 5.647], [2.953, 10.633, 10.632], [1.42, 12.711, 5.355], [11.866, 13.862, 5.677], [7.126, 13.975, 11.638], [6.184, 0.832, 6.394], [9.284, 7.589, 13.867], [4.211, 8.401, 5.072], [2.276, 13.964, 2.534], [1.733, 9.85, 3.475], [3.408, 8.32, 9.435], [8.334, 1.995, 5.811], [9.884, 4.809, 11.116], [3.038, 13.472, 12.722], [11.277, 5.459, 9.142], [9.094, 10.897, 1.051], [0.758, 1.77, 0.206], [3.815, 3.836, 6.429]], "Se": [[0.038, 11.467, 3.672], [4.319, 13.923, 0.903], [1.571, 4.183, 5.703], [5.813, 4.487, 11.194], [6.939, 10.705, 5.074], [11.228, 11.736, 0.42], [11.872, 9.312, 9.985], [13.993, 0.806, 8.987], [5.233, 3.525, 4.465], [0.632, 13.472, 0.749], [0.023, 0.757, 5.422], [8.472, 9.979, 12.871], [0.51, 6.866, 11.513], [3.751, 6.163, 2.873], [3.938, 10.697, 3.585], [2.414, 4.293, 9.335], [12.296, 0.261, 12.095], [10.356, 1.527, 0.654], [0.184, 5.482, 1.117], [1.715, 8.182, 5.09], [10.469, 1.487, 6.781], [6.78, 4.943, 0.783], [0.26, 7.248, 7.816], [10.248, 4.948, 0.902], [5.745, 8.046, 10.229], [7.609, 6.64, 4.195], [4.836, 5.914, 7.106], [3.23, 12.592, 9.123], [12.574, 3.812, 7.974], [4.493, 9.575, 7.462], [11.786, 8.318, 13.773], [11.015, 12.481, 9.335], [12.567, 3.061, 3.485], [11.119, 9.954, 6.197], [8.191, 4.073, 7.015], [1.629, 9.153, 1.164], [6.53, 13.058, 7.946], [8.265, 10.13, 8.733], [7.428, 1.993, 13.312], [0.272, 11.303, 7.389], [1.544, 2.985, 12.316], [8.143, 1.425, 9.808], [0.632, 11.292, 11.247], [4.749, 0.891, 11.284], [9.432, 9.217, 2.652], [4.497, 1.954, 7.711], [8.992, 6.936, 11.398], [4.154, 11.222, 12.658], [7.443, 12.506, 1.527], [3.539, 6.628, 13.029], [5.359, 13.991, 4.287], [9.882, 6.714, 7.61], [11.098, 13.388, 3.491], [2.02, 2.596, 2.087], [11.777, 6.855, 3.899], [5.79, 8.72, 1.473], [8.47, 2.414, 3.458]]}}, "run_times": ["melt and quench on a learned NEP in LAMMPS, and an anneal on PET-MAD-S 1.6, 6 runs (100 atoms): 814 to 898 s each on 4 vCPUs (Intel Xeon).", "r²SCAN+rVV10 relaxation in VASP, 6 runs (100 atoms): 328 to 1,260 s each on 16 vCPUs (AMD EPYC, Intel Xeon).", "r²SCAN response to a field in VASP, 4 runs (100 atoms): 1,115 to 2,307 s each on 16 vCPUs (AMD EPYC, Intel Xeon).", "r²SCAN+rVV10 force constants in VASP, 4 runs (100 atoms): 398 to 4,824 s each on 16 vCPUs (AMD EPYC, Intel Xeon).", "r²SCAN+rVV10 elastic constants in VASP, 6 runs (100 atoms): 654 to 1,059 s each on 16 vCPUs (AMD EPYC, Intel Xeon).", "HSE06 levels in VASP, 4 runs (100 atoms): 117 to 226 s each on 16 vCPUs (AMD EPYC, Intel Xeon).", "r²SCAN optical spectrum in VASP, 4 runs (100 atoms): 336 to 565 s each on 16 vCPUs (AMD EPYC, Intel Xeon)."]}